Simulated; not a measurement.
{"formula": "PtAu2Ga2Sn2", "space_group": "C2/m", "property": "Mössbauer parameters", "of": {"nucleus": "197Au"}, "method": {"name": "r²SCAN", "program": "dft", "known_error": "Those of linear gold(I) were 11 to 38% too small, and those of square-planar gold(III) up to 1.9 mm/s off, most of all where the measured one is near zero."}, "notes": ["Spin–orbit coupling is left out, which can move the gradients at and beside Pt, Au and Sn. In our tests it moved some heavy elements' by next to nothing, and Bi's in Bi₂Se₃ by over half.", "The line was fitted to shifts from −1.47 to +2.45 mm/s, so one outside that range may be further off."], "values": {"sites": {"Au": {"isomer_shift_mm_per_s": null, "quadrupole_splitting_mm_per_s": -1.13, "Vzz_1e21_V_per_m2": -9.95, "asymmetry": 0.68, "Vzz_axis": "at 59° to its shortest bond (to Ga)"}}}, "structure": {"cell": {"a": 12.794, "b": 3.965, "c": 6.353, "beta": 117.51}, "sites": [["Pt", "2a", 0, 0, 0], ["Au", "4i", 0.2617, 0, 0.3265], ["Ga", "4i", 0.088, 0, 0.4529], ["Sn", "4i", 0.3712, 0, 0.0449]], "relaxed_in": "r²SCAN", "starting_structure": "a calculated one from the Alexandria database"}, "ground_state": {"method": "r²SCAN", "program": "dft", "energy_above_hull_meV_per_atom": 95, "magnetic_order": "none"}, "notes_on_the_results": {"notes": ["The parameters are for atoms at rest. Velocities are for the γ ray of 77.3 keV. The splitting has the sign of eQVzz, for the ground level's tabulated quadrupole moment Q of +547 mb (Stone, IAEA, INDC(NDS)-0833, 2021).", "At Au the isomer shift comes out as +2.91 mm/s.", "By Löwdin's projections in the DFT code, Au's d orbitals hold 9.59 electrons, and dxy + dx²−y² − (dxz + dyz)/2 − dz² is +0.03, with z along the axis of Vzz. These counts move charge from anions to cations, so they compare only between sites with like neighbours, and to about 0.03 electron. A positive imbalance makes Vzz more positive, but uneven p orbitals, which aren't counted, often outweigh it.", "The isomer shift is against a source in Pt, from the density at the nucleus by a straight line that is fitted to the measured shifts of 12 sites. It misses those by nearly a fifth of their range, so the shift isn't given as a value."]}, "run_times": {"this_property": ["r²SCAN single point with electric field gradients (7 atoms, 3,000 k-points): 55 s on 16 vCPUs (Intel Xeon).", "r²SCAN single point with electric field gradients on a coarser k-mesh as a check (7 atoms, 1,470 k-points): 60 s on 4 vCPUs (Intel Xeon).", "r²SCAN single point (7 atoms, 648 k-points): 11 s on 16 vCPUs (AMD EPYC).", "Together these used 22 vCPU-minutes."]}}